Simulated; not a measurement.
{"formula": "RbCaPO4", "space_group": "P2_1/m", "property": "Bader charges", "method": {"name": "r²SCAN, with Bader's analysis of the density", "program": "our DFT code", "known_error": "In our tests on over 100 crystals, our DFT code's and VASP's mean charges of an element differed by 0.01 e in the median, and by about 0.3 e at most, in perchlorates, where our DFT code's match a calculation with all the electrons."}, "notes": ["A Bader charge is not an oxidation state: in a salt it's usually smaller, and in an alloy it also counts how the atoms share the space.", "Our own script averages the atoms' charges, and gives any maximum of the density on a bond between two like atoms of a non-metal or metalloid to those atoms.", "The remaining notes are on the crystal's structure and ground state.", "The gap in r²SCAN is typically 20 to 30% too narrow, by our tests."], "values": {"mean_charges_e": {"Rb": 0.89, "Ca": 1.63, "P": 3.84, "O": -1.59}, "mean_basin_volumes_Å3": {"Rb": 26.5, "Ca": 12.1, "P": 2.8, "O": 17.2}}, "structure": {"cell": {"a": 5.566, "b": 5.644, "c": 7.438, "beta": 107.2}, "sites": [["Rb", "2e", 0.1965, 0.25, 0.4316], ["Ca", "2e", 0.278, 0.25, 0.9596], ["P", "2e", 0.7292, 0.25, 0.835], ["O", "2e", 0.897, 0.25, 0.7037], ["O", "2e", 0.9001, 0.25, 0.041], ["O", "4f", 0.4473, 0.5315, 0.1955]], "relaxed_in": "r²SCAN", "starting_structure": "a calculated one from the Alexandria database"}, "ground_state": {"method": "r²SCAN", "program": "our DFT code", "energy_above_hull_meV_per_atom": 0, "magnetic_order": "none"}, "run_times": {"this_property": ["Our DFT code, r²SCAN single point with Bader charges (14 atoms, 180 k-points): 21 s on 4 vCPUs (AMD EPYC)."]}}